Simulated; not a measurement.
{"material": "amorphous SiO₂/largely crystalline HfO₂ with an oxide layer of 75% Ge and 25% Sc", "family": "dipole layers between amorphous silica and largely crystalline hafnia", "design": {"dopant": "Ge", "codopant": "Sc", "share": 25}, "added_cations_1e14_per_cm2": {"Ge": 5.44, "Sc": 1.81}, "method": "Learned potentials made this structure. NEP89 quenched the two films, and PET-MAD relaxed them, and then, with every mass set to 25 u, melted the middle of the stack at 5000 K, held it at 3200 K for 4.5 ps, cooled it to 1400 K in 9 ps and then to 100 K, and relaxed it. r²SCAN at 500 eV (PAW, Γ point, dipole correction) then relaxed it for up to 12 steps, towards 0.12 eV/Å. Atoms tagged 0 stayed where the potentials put them, and those tagged 2 moved as one body. The undoped stacks' and crystalline oxides' values were calculated beforehand in the DFT code, with the same PAW files. A threshold shift is the vacuum step of a blank, which is the same stack with a layer of HfO₂, less this stack's.", "check_against_measurements": "This method missed its check: for six elements, differences between mean shifts were 0.32 V off, where 0.25 was allowed and predicting no change gives 0.44. That supports a large change's direction, and not its size. The other quantities are unchecked. No measured shift was compared for Ge. Measured with Sc alone, in other stacks: −0.05 V for a whole film of its oxide, with fixed charge taken out (Adachi et al., ECS Transactions 11(4), 157, 2007).", "limits": "There is no silicon channel, gate metal or fixed charge, and the layer was put at the interface by hand. The potentials have no explicit long-range electrostatics. PET-MAD's energies favour large dipoles more than r²SCAN's do, so it probably exaggerates differences between layers. The slab's free faces can set its gap. The melt's height is fixed by an assumed volume for each oxide, which the added thickness mostly repeats.", "note": "This is one small glass. Its step scatters from glass to glass by 0.6 to 1.2 V, depending on the layer, so only the mean of many is a prediction. A state's shares are as the DFT code divides it among the atoms, and another division would give other shares.", "zero_of_the_shifts": "The blank only adds HfO₂ to HfO₂, which should shift nothing, yet its vacuum step lies 0.26 ± 0.05 V from that of the stack with no layer, for an unknown cause. So the zero of these shifts is unsure by about that much, and those from the blank were mostly more negative than the measured ones. This layer's mean shift is negative from the blank and positive from the stack with no layer, so the calculation doesn't show which way it moves a threshold.", "threshold_shift_of_all_cells_V": {"mean": -0.176, "standard_error": 0.079, "cells": 125, "mean_from_the_stack_with_no_layer": 0.093}, "r2SCAN": {"vacuum_step_hafnia_less_silica_eV": -1.954, "slab_gap_eV": 3.983, "highest_filled_state_shares": {"O": 0.95, "Si": 0.0, "Hf": 0.0, "Ge": 0.02, "Sc": 0.02}, "lowest_empty_state_shares": {"O": 0.4, "Si": 0.0, "Hf": 0.6, "Ge": 0.0, "Sc": 0.0}, "threshold_shift_V": 1.07, "largest_force_left_eV_per_angstrom": 0.072, "dopants": {"Ge": {"effective_coordination_number": 4.18, "oxygen_bond_angstrom": 1.782, "share_of_its_oxygens_on_Si": 0.24, "share_of_its_oxygens_on_Hf": 0.48}, "Sc": {"effective_coordination_number": 5.47, "oxygen_bond_angstrom": 2.099, "share_of_its_oxygens_on_Si": 0.2, "share_of_its_oxygens_on_Hf": 0.5}}, "Si_O_Si_bridges": 45, "oxygens_on_one_Si": 6, "O_O_bonds": 0}, "structure_from_the_learned_potentials": {"cell_angstrom": [10.5, 10.5, 29.0], "elements": "O Si O O O O Si O O O Si O O Si O O Si Si Si O O Si O O O Si Si O Si O O O Si O O Si Si O O Si O Si O Si O O O O Si Si O O Si O O Si O O Si O O O O O O O Si O O O Si O O O Hf O O O O O Hf O O Hf O O Hf O O O Hf O O O Hf O O O Hf O Hf O O O O O O O O O O O Hf O O Hf Hf Hf O O Hf O O Hf Hf Hf Hf Hf Hf Hf O O O Hf Hf Hf O O O O O O Hf O O Ge Ge O Ge O Sc O O O Ge O O O O O Sc O Ge O Ge O O", "tags": "01001000101100110111010010110011010010011000100000010010000101110110111111221222111211221221211221211122211212222211212222212122211111112111121211111111111111111111111", "positions_angstrom": [[7.891, 5.193, 6.344], [9.32, 1.777, 10.377], [6.822, 0.282, 8.074], [1.609, 0.13, 8.025], [1.802, 1.552, 10.32], [0.536, 1.276, 5.903], [8.693, 3.921, 7.009], [8.406, 7.182, 8.046], [3.303, 9.094, 12.006], [0.491, 7.145, 7.938], [9.833, 4.553, 9.854], [7.799, 1.72, 9.884], [2.058, 3.404, 5.395], [9.74, 7.282, 8.984], [9.615, 6.152, 10.135], [7.029, 8.652, 9.831], [4.563, 2.6, 8.283], [2.312, 8.066, 11.242], [2.142, 5.101, 10.784], [5.523, 6.588, 9.504], [5.439, 8.671, 7.778], [9.933, 9.394, 11.156], [3.94, 5.146, 5.256], [1.858, 6.798, 5.665], [3.427, 5.268, 9.853], [4.308, 0.776, 5.954], [6.447, 7.327, 10.626], [0.917, 8.866, 11.495], [6.03, 9.64, 8.928], [7.02, 7.79, 5.872], [5.707, 10.419, 12.48], [3.406, 1.605, 12.42], [7.302, 1.797, 8.34], [9.723, 8.753, 9.678], [4.41, 7.724, 5.51], [0.564, 7.515, 6.342], [8.499, 8.839, 13.816], [9.622, 7.086, 5.714], [4.414, 2.258, 5.206], [2.987, 2.385, 11.076], [9.748, 0.519, 11.3], [1.221, 1.483, 8.827], [6.127, 2.892, 8.381], [3.434, 6.524, 5.992], [0.947, 4.613, 9.781], [3.928, 3.719, 7.328], [5.436, 10.142, 5.597], [4.317, 1.161, 7.546], [8.194, 6.815, 6.465], [3.628, 3.622, 5.74], [8.135, 2.38, 7.056], [1.946, 6.491, 11.638], [0.884, 2.815, 6.324], [3.536, 6.479, 7.602], [10.119, 1.543, 8.99], [1.424, 10.497, 6.403], [8.848, 4.271, 8.569], [2.868, 0.084, 5.666], [5.616, 8.594, 6.161], [9.54, 3.324, 10.913], [0.703, 9.109, 6.084], [7.396, 6.256, 11.462], [2.455, 3.803, 11.69], [4.914, 10.048, 10.031], [10.112, 3.799, 6.235], [4.035, 2.556, 9.834], [3.933, 6.616, 9.146], [1.507, 2.741, 7.84], [5.472, 7.944, 11.739], [8.833, 8.857, 12.224], [4.838, 9.448, 11.586], [3.036, 7.847, 9.774], [6.214, 0.298, 16.279], [7.508, 2.093, 15.191], [10.096, 0.656, 22.265], [8.348, 10.04, 21.978], [10.047, 1.391, 20.025], [6.596, 9.718, 23.79], [8.347, 7.316, 21.786], [8.344, 2.067, 21.778], [10.03, 5.175, 17.963], [4.676, 1.068, 18.117], [1.384, 6.027, 18.338], [4.845, 8.571, 23.367], [8.673, 3.966, 18.848], [6.758, 8.689, 19.708], [1.344, 8.572, 23.371], [1.344, 4.794, 21.98], [6.913, 4.254, 16.561], [4.845, 10.041, 21.975], [8.345, 3.318, 23.364], [1.854, 2.258, 14.921], [8.346, 4.792, 21.978], [1.865, 7.361, 14.704], [8.5, 7.594, 19.668], [3.096, 2.025, 23.734], [3.1, 7.277, 23.743], [0.123, 6.418, 16.232], [6.595, 5.905, 22.269], [3.017, 8.764, 19.898], [6.452, 10.217, 18.334], [7.57, 7.5, 14.022], [4.843, 4.793, 21.979], [6.592, 7.277, 23.738], [6.594, 2.026, 23.732], [3.216, 6.219, 20.113], [4.794, 2.368, 14.809], [4.841, 7.318, 21.783], [3.027, 5.622, 16.512], [4.843, 2.067, 21.778], [10.092, 2.024, 23.737], [1.345, 10.042, 21.978], [3.095, 0.656, 22.263], [1.342, 7.32, 21.788], [1.678, 1.026, 17.832], [8.182, 2.224, 19.662], [8.347, 8.57, 23.369], [0.618, 2.2, 16.428], [3.094, 9.718, 23.791], [1.342, 2.069, 21.781], [4.844, 3.318, 23.364], [10.097, 9.717, 23.794], [10.092, 7.275, 23.746], [1.326, 7.561, 19.686], [10.095, 5.908, 22.272], [1.404, 2.107, 19.595], [1.343, 3.32, 23.366], [6.597, 0.655, 22.263], [3.094, 5.908, 22.271], [3.355, 5.06, 18.405], [10.189, 8.646, 19.576], [3.037, 0.87, 20.088], [6.529, 0.876, 20.12], [6.726, 4.938, 18.534], [4.937, 7.619, 19.693], [4.75, 2.344, 19.687], [6.594, 4.466, 23.792], [2.995, 3.448, 19.714], [8.309, 6.363, 18.061], [6.475, 3.449, 19.939], [6.675, 6.205, 20.187], [10.094, 4.465, 23.794], [3.113, 10.045, 18.341], [3.093, 4.466, 23.794], [7.544, 1.6, 17.86], [8.083, 3.752, 15.342], [1.92, 6.957, 16.464], [10.075, 6.1, 20.077], [0.154, 7.08, 14.521], [5.05, 6.201, 18.282], [5.756, 2.389, 16.571], [0.771, 3.435, 18.129], [8.112, 9.587, 17.42], [7.713, 4.568, 13.824], [8.085, 6.11, 13.079], [4.812, 8.986, 18.107], [3.802, 0.006, 14.696], [9.906, 8.644, 14.6], [2.019, 8.393, 17.535], [9.693, 3.835, 16.103], [5.747, 0.456, 14.304], [9.876, 6.114, 13.284], [3.285, 1.578, 14.198], [7.815, 10.133, 14.47], [8.106, 0.408, 16.173], [9.789, 0.893, 16.074], [4.891, 3.673, 18.021]]}, "structure_after_r2SCAN": {"cell_angstrom": [10.5, 10.5, 29.0], "elements": "O Si O O O O Si O O O Si O O Si O O Si Si Si O O Si O O O Si Si O Si O O O Si O O Si Si O O Si O Si O Si O O O O Si Si O O Si O O Si O O Si O O O O O O O Si O O O Si O O O Hf O O O O O Hf O O Hf O O Hf O O O Hf O O O Hf O O O Hf O Hf O O O O O O O O O O O Hf O O Hf Hf Hf O O Hf O O Hf Hf Hf Hf Hf Hf Hf O O O Hf Hf Hf O O O O O O Hf O O Ge Ge O Ge O Sc O O O Ge O O O O O Sc O Ge O Ge O O", "tags": "01001000101100110111010010110011010010011000100000010010000101110110111111221222111211221221211221211122211212222211212222212122211111112111121211111111111111111111111", "positions_angstrom": [[7.891, 5.193, 6.344], [9.325, 1.791, 10.374], [6.822, 0.282, 8.074], [1.609, 0.13, 8.025], [1.806, 1.546, 10.318], [0.536, 1.276, 5.903], [8.693, 3.921, 7.009], [8.406, 7.182, 8.046], [3.259, 9.09, 11.997], [0.491, 7.145, 7.938], [9.84, 4.556, 9.844], [7.802, 1.728, 9.885], [2.058, 3.404, 5.395], [9.74, 7.282, 8.984], [9.641, 6.156, 10.137], [7.021, 8.662, 9.821], [4.563, 2.6, 8.283], [2.28, 8.043, 11.241], [2.139, 5.086, 10.779], [5.517, 6.575, 9.42], [5.439, 8.671, 7.778], [9.916, 9.406, 11.118], [3.94, 5.146, 5.256], [1.858, 6.798, 5.665], [3.434, 5.262, 9.866], [4.308, 0.776, 5.954], [6.41, 7.323, 10.545], [0.868, 8.816, 11.506], [6.03, 9.64, 8.928], [7.02, 7.79, 5.872], [5.697, 10.313, 12.459], [3.454, 1.597, 12.384], [7.302, 1.797, 8.34], [9.72, 8.772, 9.641], [4.41, 7.724, 5.51], [0.564, 7.515, 6.342], [8.412, 8.946, 13.717], [9.622, 7.086, 5.714], [4.414, 2.258, 5.206], [2.993, 2.383, 11.055], [9.77, 0.532, 11.291], [1.221, 1.483, 8.827], [6.127, 2.892, 8.381], [3.434, 6.524, 5.992], [0.956, 4.602, 9.764], [3.928, 3.719, 7.328], [5.436, 10.142, 5.597], [4.317, 1.161, 7.546], [8.194, 6.815, 6.465], [3.628, 3.622, 5.74], [8.135, 2.38, 7.056], [1.938, 6.467, 11.642], [0.884, 2.815, 6.324], [3.536, 6.479, 7.602], [10.119, 1.556, 8.987], [1.424, 10.497, 6.403], [8.848, 4.271, 8.569], [2.868, 0.084, 5.666], [5.616, 8.594, 6.161], [9.547, 3.334, 10.912], [0.703, 9.109, 6.084], [7.4, 6.298, 11.347], [2.448, 3.786, 11.684], [4.888, 10.036, 10.014], [10.112, 3.799, 6.235], [4.042, 2.562, 9.828], [3.914, 6.607, 9.138], [1.507, 2.741, 7.84], [5.386, 7.876, 11.649], [8.76, 8.89, 12.131], [4.793, 9.395, 11.548], [3.009, 7.83, 9.775], [6.221, 0.524, 16.119], [7.512, 2.268, 14.996], [10.105, 0.997, 22.033], [8.358, 10.381, 21.746], [10.056, 1.682, 19.817], [6.606, 10.059, 23.558], [8.356, 7.658, 21.554], [8.353, 2.408, 21.546], [10.056, 5.459, 17.761], [4.702, 1.356, 17.898], [1.41, 6.264, 18.171], [4.855, 8.912, 23.135], [8.68, 4.26, 18.632], [6.77, 8.99, 19.531], [1.354, 8.914, 23.138], [1.354, 5.135, 21.748], [6.934, 4.469, 16.35], [4.854, 10.382, 21.743], [8.354, 3.659, 23.132], [1.838, 2.513, 14.762], [8.356, 5.133, 21.746], [1.853, 7.632, 14.437], [8.518, 7.912, 19.408], [3.106, 2.366, 23.502], [3.11, 7.618, 23.511], [0.199, 6.63, 16.031], [6.605, 6.246, 22.037], [3.013, 9.075, 19.646], [6.472, 10.495, 18.159], [7.514, 7.592, 13.939], [4.853, 5.134, 21.747], [6.602, 7.618, 23.506], [6.604, 2.367, 23.5], [3.248, 6.528, 19.888], [4.782, 2.559, 14.642], [4.851, 7.659, 21.551], [3.049, 5.887, 16.277], [4.853, 2.408, 21.546], [10.101, 2.365, 23.505], [1.354, 10.383, 21.745], [3.104, 0.997, 22.031], [1.352, 7.661, 21.556], [1.679, 1.29, 17.618], [8.198, 2.529, 19.437], [8.356, 8.911, 23.137], [0.58, 2.44, 16.24], [3.104, 10.06, 23.558], [1.351, 2.41, 21.548], [4.853, 3.659, 23.132], [10.106, 10.058, 23.562], [10.102, 7.616, 23.514], [1.342, 7.854, 19.444], [10.104, 6.249, 22.04], [1.419, 2.385, 19.37], [1.353, 3.661, 23.134], [6.607, 0.996, 22.03], [3.104, 6.249, 22.039], [3.369, 5.352, 18.184], [10.215, 8.944, 19.32], [3.064, 1.172, 19.856], [6.536, 1.197, 19.905], [6.741, 5.235, 18.298], [4.952, 7.908, 19.462], [4.758, 2.647, 19.459], [6.604, 4.807, 23.56], [2.995, 3.741, 19.472], [8.331, 6.648, 17.82], [6.485, 3.755, 19.7], [6.684, 6.511, 19.948], [10.104, 4.806, 23.562], [3.138, 10.332, 18.075], [3.103, 4.807, 23.562], [7.588, 1.849, 17.647], [8.098, 3.92, 15.15], [1.974, 7.236, 16.187], [10.065, 6.422, 19.849], [0.143, 7.282, 14.324], [5.061, 6.495, 18.045], [5.769, 2.635, 16.382], [0.748, 3.688, 17.924], [8.123, 9.811, 17.256], [7.718, 4.679, 13.623], [8.076, 6.243, 12.954], [4.845, 9.271, 17.898], [3.744, 0.208, 14.785], [9.824, 8.797, 14.502], [2.069, 8.632, 17.288], [9.695, 4.063, 15.897], [5.694, 0.601, 14.182], [9.861, 6.268, 13.142], [3.258, 1.744, 14.146], [7.763, 10.278, 14.327], [8.111, 0.615, 15.977], [9.788, 1.106, 15.856], [4.898, 3.958, 17.794]]}, "run_times": ["melt and quench of 2 cells with the learned potential PET-MAD, 64 runs (167 atoms): 2,068 to 11,118 s each on 4 vCPUs (AMD EPYC, Intel Xeon).", "r²SCAN relaxation, 128 runs (167 atoms): 99 to 1,210 s each on 16 vCPUs (AMD EPYC, Intel Xeon).", "HSE06 single point, 4 runs (167 atoms): 429 to 736 s each on 16 vCPUs (AMD EPYC)."]}